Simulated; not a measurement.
{"formula": "LaYGa2", "space_group": "Amm2", "property": "plasma frequency and Fermi velocity", "method": {"name": "r²SCAN", "program": "The DFT code and BoltzTraP2 26.3.1", "known_error": "In our tests on 28 metals, its plasma frequencies missed the measured ones by 13% in the median and were mostly too high, most of all in the magnets Fe and FeSn, at 1.7 and 2.6 times the measured."}, "notes": ["BoltzTraP2 interpolated the bands from 335 irreducible k-points. The sums over the Fermi surface are at 300 K, without spin–orbit coupling. The plasma frequency is Drude's, unscreened. All electrons are taken to have one mean free path λ, which isn't calculated. Correlations that make electrons heavier are left out."], "values": {"plasma_frequency_eV": 2.28, "rms_fermi_velocity_1e5_m_per_s": 2.92, "resistivity_times_mean_free_path_1e-16_ohm_m2": 29.3, "lowest_plasma_frequency_eV": 2.1, "highest_plasma_frequency_eV": 2.43, "resistivity_times_mean_free_path_along_best_axis_1e-16_ohm_m2": 28.2, "resistivity_times_mean_free_path_along_worst_axis_1e-16_ohm_m2": 31.3}, "structure": {"cell": {"a": 4.156, "b": 4.465, "c": 11.285}, "sites": [["La", "2a", 0, 0, 0], ["Y", "2b", 0.5, 0, 0.2732], ["Ga", "2a", 0, 0, 0.7169], ["Ga", "2b", 0.5, 0, 0.5758]], "relaxed_in": "r²SCAN", "starting_structure": "a calculated one from the Open Quantum Materials Database"}, "ground_state": {"method": "r²SCAN", "program": "dft", "energy_above_hull_meV_per_atom": 20, "magnetic_order": "none"}, "notes_on_the_results": {"notes": ["The plasma frequency is 2.43 eV along a, 2.31 along b and 2.10 along c, with a root mean square of 2.28. On their own k-mesh, these sums have 0.61 states per eV and atom at the Fermi level.", "The resistivity times λ is 28.2 × 10⁻¹⁶ Ω m² along b, 28.8 along a and 31.3 along c, with a harmonic mean of 29.3."]}, "run_times": {"this_property": ["r²SCAN single point with band energies, 3 runs (4 atoms, 448 k-points): from 16 s (bands at 132 k-points) to 29 s (bands at 320 k-points) on 4 vCPUs (AMD EPYC), summing to 68 s.", "BoltzTraP2, band interpolation and Boltzmann transport, 2 runs (4 atoms, 5 bands): 3 s (132 irreducible k-points) and 3 s (335 irreducible k-points) on 4 vCPUs (AMD EPYC).", "Together these used 4.9 vCPU-minutes."]}}